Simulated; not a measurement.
{"formula": "C13H8Cl4N2", "space_group": "P-1", "property": "band gap", "method": {"name": "HSE06, without phonons or spin–orbit coupling, but for the values that name the coupling", "program": "dft", "known_error": ""}, "notes": ["Coordinates of k are in the reciprocal axes of the conventional cell."], "structure": {"cell": {"a": 7.87, "b": 9.132, "c": 10.421, "alpha": 77.06, "beta": 72.23, "gamma": 74.44}, "sites": [["C", "2i", 0.0309, 0.19, 0.1138], ["C", "2i", 0.0416, 0.2226, 0.9756], ["C", "2i", 0.1415, 0.0558, 0.1639], ["C", "2i", 0.1604, 0.1278, 0.8838], ["C", "2i", 0.2491, 0.9149, 0.3593], ["C", "2i", 0.2626, 0.9579, 0.0743], ["C", "2i", 0.2701, -0.0033, 0.9367], ["C", "2i", 0.3256, 0.6314, 0.6299], ["C", "2i", 0.3252, 0.3144, 0.4543], ["C", "2i", 0.3592, 0.4412, 0.3561], ["C", "2i", 0.3623, 0.7607, 0.5339], ["C", "2i", 0.4606, 0.2119, 0.5084], ["C", "2i", 0.4634, 0.5357, 0.6847], ["H", "2i", 0.0054, 0.0682, 0.3705], ["H", "2i", 0.0648, 0.7339, 0.8182], ["H", "2i", 0.1648, 0.155, 0.7766], ["H", "2i", 0.191, 0.606, 0.6593], ["H", "2i", 0.2528, 0.5175, 0.3128], ["H", "2i", 0.3435, 0.8494, 0.1099], ["H", "2i", 0.3797, 0.8764, 0.2882], ["H", "2i", 0.4311, 0.1096, 0.5793], ["N", "2i", 0.1238, 0.0194, 0.3042], ["N", "2i", 0.2171, 0.8608, 0.4879], ["Cl", "2i", 0.0993, 0.6128, 0.0853], ["Cl", "2i", 0.1059, 0.2799, 0.5065], ["Cl", "2i", 0.4095, 0.384, 0.8117], ["Cl", "2i", 0.4174, 0.8715, 0.8274]], "relaxed_in": "r²SCAN+rVV10", "starting_structure": "a measured one from the Crystallography Open Database"}, "values": {"band_gap_eV": 3.83, "gap_type": "indirect", "valence_top_at": "zone-boundary point k = (0, 0.5, 0.5)", "conduction_bottom_at": "zone-boundary point k = (0.5, 0.5, 0.5)", "least_direct_gap_eV": 3.89, "least_direct_gap_at": "zone-boundary point k = (0.5, 0.5, 0.5)", "band_gap_with_spin_orbit_eV": 3.83}, "ground_state": {"method": "r²SCAN+rVV10", "program": "dft", "energy_above_hull_meV_per_atom": 287, "band_gap_eV": 3.1, "magnetic_order": "none"}, "notes_on_the_results": {"notes": ["Spin–orbit coupling doesn't change the gap in r²SCAN on this structure, and so is taken not to change HSE06's."]}, "run_times": {"this_property": ["HSE06 single point with band energies (54 atoms, 12 k-points, bands at 6 k-points): 18 s on 32 vCPUs (AMD EPYC).", "r²SCAN single point, 2 runs (54 atoms): 10 s (18 k-points) and 23 s (60 k-points) on 16 vCPUs (Intel Xeon).", "r²SCAN single point with band energies, 3 runs (54 atoms, 18 k-points): from 23 s (bands at 30 k-points) to 34 s (bands at 78 k-points) on 16 vCPUs (Intel Xeon), summing to 90 s.", "r²SCAN+SOC single point with band energies (54 atoms, 18 k-points, with a search for the band edges over many further k-points): 62 s on 16 vCPUs (Intel Xeon).", "Together these used 59 vCPU-minutes.", "Of these, the runs added for a study of the band edges with spin–orbit coupling (methods run: r²SCAN, r²SCAN+SOC) used 49 vCPU-minutes.", "A calculation may also rest on runs that weren't added for it."]}}